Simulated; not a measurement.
{"formula": "Mg6IrPd2", "space_group": "P-3m1", "property": "Mössbauer parameters", "of": {"nucleus": "193Ir"}, "method": {"name": "r²SCAN", "program": "dft", "known_error": "These runs use's own PAW data, which differ from the ground state's."}, "notes": ["Spin–orbit coupling is left out, which can move the gradients at and beside Ir. In our tests it moved some heavy elements' by next to nothing, and Bi's in Bi₂Se₃ by over half."], "structure": {"cell": {"a": 4.563, "c": 8.55}, "sites": [["Mg", "2c", 0, 0, 0.2988], ["Mg", "2d", "1/3", "2/3", 0.0852], ["Mg", "2d", "1/3", "2/3", 0.4373], ["Ir", "1a", 0, 0, 0], ["Pd", "2d", "1/3", "2/3", 0.7598]], "relaxed_in": "r²SCAN", "starting_structure": "a calculated one from the Alexandria database"}, "values": {"sites": {"Ir": {"isomer_shift_mm_per_s": 0.26, "quadrupole_splitting_mm_per_s": 0.28, "Vzz_1e21_V_per_m2": 1.82, "asymmetry": 0, "Vzz_axis": "along c (towards a neighbouring Mg)"}}}, "ground_state": {"method": "r²SCAN", "program": "dft", "energy_above_hull_meV_per_atom": 84, "magnetic_order": "none"}, "notes_on_the_results": {"notes": ["The parameters are for atoms at rest. Velocities are for the γ ray of 73 keV. The splitting has the sign of eQVzz, for the ground level's tabulated quadrupole moment Q of +751 mb (Stone, IAEA, INDC(NDS)-0833, 2021).", "At Ir, a coarser mesh of k-points changes the quadrupole splitting by 0.03 mm/s.", "By Löwdin's projections in the DFT code, Ir's d orbitals hold 8.80 electrons, and dxy + dx²−y² − (dxz + dyz)/2 − dz² is +0.01, with z along the axis of Vzz. These counts move charge from anions to cations, so they compare only between sites with like neighbours, and to about 0.03 electron. A positive imbalance makes Vzz more positive, but uneven p orbitals, which aren't counted, often outweigh it.", "The isomer shift is against Ir metal, from the density at the nucleus by a straight line that is fitted to the measured shifts of 7 sites. So few sites make the known error itself unsure, and five of them are complex ions, which we calculated in salts of our own choice."]}, "run_times": {"this_property": ["r²SCAN single point with electric field gradients (9 atoms, 3,087 k-points): 2.1 min on 4 vCPUs (Intel Xeon).", "r²SCAN single point with electric field gradients on a coarser k-mesh as a check (9 atoms, 1,536 k-points): 67 s on 4 vCPUs (Intel Xeon).", "r²SCAN single point (9 atoms, 726 k-points): 19 s on 4 vCPUs (AMD EPYC).", "Together these used 14 vCPU-minutes."]}}